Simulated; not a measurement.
{"formula": "TiPt5Ga", "space_group": "P4/mmm", "property": "surface energy and work function", "of": {"face": "(0 0 1)", "termination": "half a plane of Ga, with 2 Pt at 1.61 Å beneath it as cut"}, "method": {"name": "r²SCAN on a slab", "program": "dft", "known_error": "In our r²SCAN tests, work functions were 0.2 eV too low on average and up to 0.7 (37 faces of 16 crystals), and five elements' mean surface energies within 21% of measurement; compounds' are untested."}, "notes": ["The surface stress is rough: in our test on one face of a metal, it went from 0.8 to 1.9 N/m with the mesh and the thickness.", "The cut leaves half of one plane on each side, and a face that ends in a whole plane can have very different values.", "The cut breaks 25.8 Pt–Ga (2.55 Å) and 12.9 Pt–Pt (3.23 Å) bonds per nm², for the two new faces together.", "The slab is bare and stoichiometric. A learned potential (PET-OMat) chose its cut and starting positions, from which r²SCAN relaxed it. A reconstruction may have been missed, and no other thickness was tried.", "The values leave out spin–orbit coupling."], "values": {"surface_energy_J_per_m2": 1.79, "work_function_eV": 4.68, "tensile_surface_stress_averaged_over_directions_N_per_m": 1.0, "outer_atoms_move_out_from_slab_middle_A": {"Ga": -0.15}}, "structure": {"cell": {"a": 3.937, "c": 7.083}, "sites": [["Ti", "1a", 0, 0, 0], ["Pt", "1c", 0.5, 0.5, 0], ["Pt", "4i", 0, 0.5, 0.2721], ["Ga", "1d", 0.5, 0.5, 0.5]], "relaxed_in": "r²SCAN", "starting_structure": "a calculated one from the Alexandria database", "slab": {"atoms": 28, "thickness_A": 14.2, "surface_cell": {"a": 3.94, "b": 7.88, "gamma": 90.0}}}, "ground_state": {"method": "r²SCAN", "program": "dft", "energy_above_hull_meV_per_atom": 0, "magnetic_order": "none"}, "notes_on_the_results": {"notes": ["Another cut of this face gives 1.75 J/m², as the mean of its two sides."]}, "run_times": {"this_property": ["The learned potential PET-OMat, first guess at the structure, which DFT may not use (7 atoms): 24 s on 4 vCPUs (AMD EPYC).", "The learned potential PET-OMat, screening and relaxations of candidate slabs, 3 runs (at most 112 atoms): from 32 s (1 face) to 3.8 min (13 faces) on 16 vCPUs, summing to 4.9 min.", "r²SCAN relaxation in a fixed cell, 6 runs (cell with vacuum): from 17 s (14 atoms, 100 k-points, 5 steps) to 2.2 min (56 atoms, 25 k-points, 5 steps) on 16 vCPUs, summing to 5.8 min.", "r²SCAN single point, 4 runs: from 41 s (7 atoms, 1,960 k-points) to 85 s (14 atoms, 196 k-points, cell with vacuum) on 4 vCPUs (Intel Xeon), summing to 4.4 min.", "r²SCAN single point, 8 runs: from 22 s (14 atoms, 952 k-points) to 74 s (14 atoms, 931 k-points) on 16 vCPUs, summing to 6.1 min.", "Together these used 4.8 vCPU-hours.", "These runs were for 6 cuts of its faces together."]}}